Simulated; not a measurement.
{"formula": "CsPuCl6", "space_group": "C2/m", "property": "relaxed structure and formation energy", "method": {"name": "r²SCAN+rVV10", "program": "dft", "known_error": "On compounds of Pa to Cm in our tests, with or without rVV10, it missed over 50 measured formation enthalpies by 0.07 to 0.08 eV per atom and 147 volumes by 2.2% on average."}, "notes": ["A learned potential took the relaxation's first steps, and DFT finished it. No distortion of lower symmetry was looked for, except any that an order of spins or orbitals brings, so the crystal may be unstable against one.", "The values with spin–orbit coupling rest on a further run, with no atom moved and the spins started along c. All the others leave it out. With Pa to Cm we haven't tested the coupling's effect on the formation energy against measurement, and it can differ much between functionals and between programs.", "The hull is built from a list of measured and predicted phases of these elements, in the same method. Most of those were relaxed by a learned potential and then loosely by DFT, which in a few left the potential's cell as it was.", "In our tests the cohesive energies of Th to Cm missed by up to 1 eV per atom.", "The density takes Pu's mass number as 244.", "A label such as Cl1 counts that element's sites, in the structure's order.", "The formation energy is relative to bcc Cs, distorted δ-Pu (not its usual form, antiferromagnetic in r²SCAN+rVV10, unlike the real metal) and Cl₂ molecules.", "A partly filled 5f shell has several states in r²SCAN, and a calculation can end in one that is up to 0.1 eV per atom above the lowest, with another gap and another ranking of the magnetic orders. An order of the 5f electrons can distort a crystal far more here than it really does: in our tests it strained a cubic one by 3.5%.", "The moments on plutonium are the spins alone, without the orbital moment, which opposes the spin and is usually as large or larger. The real moments on plutonium, and their order, may be quite different, or they may vanish.", "Plutonium has no stable isotope, so this crystal is radioactive.", "Its gap is called direct or indirect in the zone of the magnetic cell, which is twice as large as the crystal's primitive cell and folds its bands. r²SCAN puts the filled 5f levels of plutonium too high and the empty ones too low, so the real gap may be much wider than r²SCAN's, as it was by 1.5 to 2 eV in our tests of three dioxides.", "r²SCAN+rVV10 can choose the wrong magnetic order, or give one to a crystal that really has none."], "caution": "Some of these results are doubtful; see the notes after them.", "structure": {"cell": {"a": 12.117, "b": 7.01, "c": 7.153, "beta": 118.25}, "sites": [["Cs", "2a", 0, 0, 0], ["Pu", "2d", 0, 0.5, 0.5], ["Cl", "4i", 0.3962, 0, 0.7306], ["Cl", "8j", 0.1494, 0.2485, 0.7306]], "relaxed_in": "r²SCAN+rVV10", "before_relaxation": {"source": "a calculated one from the Alexandria database", "space_group": "R-3m", "cell": {"a": 7.233, "c": 19.817}, "sites": [["Cs", "3a", 0, 0, 0], ["Pu", "3b", 0, 0, 0.5], ["Cl", "18h", 0.1637, 0.8363, 0.4259]]}}, "values": {"formation_energy_eV_per_atom": -1.955, "energy_above_hull_meV_per_atom": 67, "cohesive_energy_eV_per_atom": 3.5, "band_gap_eV": 1.17, "gap_is_direct": true, "least_direct_gap_eV": 1.17, "density_g_per_cm3": 3.66, "volume_Å3_per_atom": 33.45, "magnetic_order": "antiferromagnetic", "kind_of_order_is_decided_in_this_method": true, "net_moment_μB_per_formula_unit": 0.0, "formation_energy_with_spin_orbit_eV_per_atom": -1.992, "band_gap_with_spin_orbit_eV": 1.2, "dimensions_of_bonding": 3, "is_polar": false, "nearest_neighbours_Å": {"Pu–Cl": 2.5, "Cs–Cl": 3.65}, "neighbours": {"Cs": "12 Cl (4 at 3.65, 4 at 3.91 and 4 at 4.14 Å)", "Pu": "6 Cl (2 at 2.50 and 4 at 2.51 Å) [PuCl₆ octahedron]", "Cl1": "1 Pu at 2.50 Å and 2 Cs at 3.91 Å", "Cl2": "1 Pu at 2.51 Å and 2 Cs at 3.65 and 4.14 Å"}, "lowest_mixture_of_other_formulas": [{"formula": "Cs2PuCl6", "space_group": "P-3m1", "share_of_atoms": 0.562, "formation_energy_eV_per_atom": -2.354, "structure_is_from": "the Materials Project"}, {"formula": "PuCl4", "space_group": "C2/c", "share_of_atoms": 0.312, "formation_energy_eV_per_atom": -2.151, "structure_is_by_analogy": true}, {"formula": "Cl2", "space_group": "Cmce", "share_of_atoms": 0.125, "formation_energy_eV_per_atom": -0.207, "structure_is_from": "the Materials Project"}], "energy_above_that_mixture_meV_per_atom": 67}, "notes_on_the_results": {"notes": ["The crystal's relaxation began in space group R-3m with 8 atoms in the primitive cell, and didn't keep that symmetry.", "The strongest bonds, judged by their lengths, form a three-dimensional network, which would be layers without the Cs–Cl bonds of 4.14 Å or more.", "Another structure of this formula, one from Alexandria in space group P-31c, lies 2 meV per atom below the crystal, which counts as a tie, and has nearly the same volume.", "The starting structure's symmetry leaves electrons in a partly filled degenerate level, so strains that split it were tried too, and led to this state.", "Spin–orbit coupling, which the search of orders leaves out, splits an f shell's levels by itself, so the real crystal may gain nothing by distorting."]}, "run_times": {"relaxation_and_ground_state": ["The learned potential PET-OMat, first guess at the structure, which DFT may not use (8 atoms): 10 s on 4 vCPUs (Intel Xeon).", "r²SCAN+rVV10 single point, 9 runs (8 atoms, spin-polarised): from 45 s to 3.9 min (both of those: 4×4×4 k-mesh, light settings) on 4 vCPUs (Intel Xeon), summing to 12 min.", "r²SCAN+rVV10 single point, 11 runs (spin-polarised): from 19 s (16 atoms, 49 k-points, light settings) to 4.3 min (16 atoms, 72 k-points) on 16 vCPUs (Intel Xeon), summing to 21 min.", "r²SCAN+rVV10 relaxation, 4 runs (spin-polarised): from 38 s (8 atoms, 48 k-points, 2 steps) to 8.0 min (8 atoms, 36 k-points, 19 steps) on 16 vCPUs (Intel Xeon), summing to 13 min.", "r²SCAN+rVV10 single point with band energies, 3 runs (16 atoms, spin-polarised): from 83 s (15 k-points, bands at 10 k-points) to 2.9 min (81 k-points, bands at 55 k-points) on 16 vCPUs (Intel Xeon), summing to 6.2 min.", "r²SCAN+rVV10+SOC single point with band energies (16 atoms, 15 k-points, bands at 10 k-points): 3.8 min on 16 vCPUs (Intel Xeon).", "Together these used 12 vCPU-hours."]}}